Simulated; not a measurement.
{"formula": "CsLuMnSe3", "space_group": "Cmcm", "property": "orbital make-up of the electronic states", "method": {"name": "r²SCAN+rVV10, with Löwdin's projections of the states", "program": "our DFT code", "known_error": "In our tests on 61 crystals, our DFT code and VASP agreed within 0.05 eV on a centre and 1 point on a share nine times in ten, but another choice of orbitals often changes a share by 10 to 60% of itself, and typically moves a centre by 0.1 eV, or by 0.3 for an early metal's d and 0.7 for a metal's p."}, "notes": ["Our DFT code projects the states on free atoms' orbitals, made orthogonal by Löwdin's method, and our own script averages over energy, so counts and shares are approximate.", "A shell's centre is the mean energy of the middle 80% of its filled states, over all its element's atoms, and its marks are the means around their 10% and 90% points. Its count includes its share of the bonds, so a formally empty shell has one too.", "Energies are from the valence-band top, and states are counted down to −12 eV, or −17 for Cs 5p, Lu 5d and Se 4p. A shell may have gaps between its marks, so its centre is a mean and needn't be a level. Weight in a distant band can pull a mark far out, and the centre too.", "The shares of the highest filled and the lowest empty state are means over any states that are degenerate with them. Those within 0.3 eV can differ, since a flatter band nearby can outweigh that state.", "The rest of the states lies in shells that aren't named, such as most elements' outer s, or in no orbital, as between the atoms. Most metals' empty p shells aren't projected on, so their neighbours' counts and shares take in part of that weight.", "The empty d shell of Cs isn't projected on, so the other atoms' shares take in part of that weight.", "The d shell of Lu is wide enough to take in part of the neighbours' states, so its weight in the filled states can be too high.", "r²SCAN puts Lu's filled 4f levels too high, so their centre is too shallow.", "These states are calculated without spin–orbit coupling, which would split Cs 5p, Lu 4f and Se 4p.", "The remaining notes are on the crystal's structure and ground state.", "Without a U, the gap in r²SCAN+rVV10 of a compound with moments on an open d shell can be several times too narrow.", "r²SCAN+rVV10 can choose the wrong magnetic order, or give one to a crystal that really has none."], "values": {"filled_shells": {"Cs 5p": {"electrons_per_atom": 6.0, "centre_eV": -8.07, "lower_mark_eV": -8.4, "upper_mark_eV": -7.8}, "Lu 5d": {"electrons_per_atom": 1.9, "centre_eV": null, "lower_mark_eV": null, "upper_mark_eV": -0.9}, "Lu 4f": {"electrons_per_atom": 14.0, "centre_eV": -4.33, "lower_mark_eV": -4.4, "upper_mark_eV": -4.3}, "Mn 3d": {"electrons_per_atom": 5.4, "centre_eV": -2.44, "lower_mark_eV": -3.6, "upper_mark_eV": -0.5}, "Se 4p": {"electrons_per_atom": 4.9, "centre_eV": -2.05, "lower_mark_eV": -3.8, "upper_mark_eV": -0.5}}, "shares_within_0.3_eV_of_the_valence_band_top_percent": {"Se 4p": 68, "Mn 3d": 25, "Lu 5d": 2, "the rest": 4}, "shares_within_0.3_eV_of_the_conduction_band_bottom_percent": {"Mn 3d": 51, "Lu 5d": 32, "Se 4p": 8, "the rest": 9}, "shares_of_the_highest_filled_state_percent": {"Se 4p": 73, "Mn 3d": 22, "Lu 5d": 2, "the rest": 4}, "shares_of_the_lowest_empty_state_percent": {"Lu 5d": 45, "Mn 3d": 42, "Se 4p": 6, "the rest": 6}}, "structure": {"cell": {"a": 4.098, "b": 15.82, "c": 10.822}, "sites": [["Cs", "4c", 0, 0.2596, 0.25], ["Lu", "4a", 0, 0, 0], ["Mn", "4c", 0, 0.5409, 0.25], ["Se", "4c", 0, 0.9468, 0.25], ["Se", "8f", 0, 0.3822, 0.551]], "relaxed_in": "r²SCAN+rVV10", "starting_structure": "a calculated one, made by putting other elements into a structure from the Materials Project or the Crystallography Open Database and relaxing it with the learned potential PET-OMat"}, "ground_state": {"method": "r²SCAN+rVV10", "program": "our DFT code", "energy_above_hull_meV_per_atom": 0, "magnetic_order": "antiferromagnetic"}, "notes_on_the_results": {"notes": ["Part of Lu 5d lies far down, among the s bands, which pull its lower mark down to −12.1 eV, and can pull its centre too, which comes out at −3.44 eV, so neither is given as a value.", "The highest energy at which Cs 5p holds most of the states is −7.73 eV, and the next band begins 3.30 eV above that."]}, "run_times": {"this_property": ["Our DFT code, r²SCAN+rVV10 single point with density of states (24 atoms, 48 k-points, 245-point k-mesh for the density of states, spin-polarised): 3.3 min on 16 vCPUs (Intel Xeon)."]}}